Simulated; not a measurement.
{"molecule": "MnCl", "what": "How manganese monochloride ionises, takes up an electron and breaks into ions, in the gas", "formula": "ClMn", "about": "Each species is calculated as one molecule in vacuum, in its lowest form found. Molecules are chosen to fill series, and some have never been made.", "series": ["The ions of MCl, in the gas", "The ions of MnX, in the gas", "The ions of MnOₙCl, in the gas", "The ions of MnClₙ, in the gas", "The ions of MnCl(CO)ₙ, in the gas", "Ions by the loss of Cl from MCl, in the gas", "Ions by the loss of X from MnX, in the gas", "Ions by the loss of Cl from MnOₙCl, in the gas", "Ions by the loss of Cl from MnClₙ, in the gas", "Ions by the loss of Cl from MnCl(CO)ₙ, in the gas"], "method": {"program": "PySCF 2.15.1, with density fitting. Our own code converges most of its orbitals, by direct minimisation, moves the atoms, and does some of its sums in a faster order.", "structures": "Relaxed in ωB97X-D3(BJ) and def2-TZVP (def2-SVP on C and H past 12 atoms), with core potentials beyond Kr, and with diffuse s and p functions for an anion. Differences of its forces gave the harmonic vibrations. Hirshfeld's charges and spins rest on spherical, spin-restricted Hartree–Fock atoms in their ground configurations, with fractional fillings.", "search": "A neutral's shapes, conformers and spins were searched with the learned potential OrbMol-v2, and then with DFT. Each ion was relaxed in its likely spins, first in def2-SVP, from the neutral's structure, from forms that the potential proposed and, with up to 8 atoms, from stretched and bent ones. It's the lowest form that any start reached, even if its bonds changed. Other isomers weren't searched for, and may lie lower.", "energies": "Differences of single points on those structures, with all electrons and scalar relativity (X2C), in x2c-TZVPPall with diffuse s, p and d functions (on H, x2c-TZVPall with a diffuse s). Each electronic state is the lowest found in ωB97X-D3(BJ), and the other methods start from it. Open shells are unrestricted, and so is a singlet where that was found to lower it. The main method is ωB97M-V, whose VV10 term is added after convergence, and B2GP-PLYP is a double hybrid. Each species has the spin that is lowest in ωB97M-V, unless all three other functionals put another lower. PBE0, and r²SCAN more so, tend to spread a hole or an extra electron too widely, which makes such ions too stable. An anion counts only if it holds its electron, in ωB97M-V and at its own structure, since the energy of one that doesn't depends on the basis.", "CCSD(T)": "On BHandHLYP's determinant of the same state, in x2c-QZVPPall with diffuse s to f functions (on H, x2c-TZVPPall with diffuse s and p). The empty orbitals are cut to the natural ones with fillings over about 10⁻⁴, and MP2 adds the rest. The valence is correlated, with the outer core of groups 1 to 12 and the filled d shell of groups 13 and 14. It isn't extrapolated to a complete basis.", "shared_terms": "Every method's value includes the same spin–orbit shift, from two-component X2C with Boettger's screening, in a split-valence basis, with 30% exact and 70% non-collinear Slater exchange, whose spin part is scaled where a transition metal's spin would otherwise change. In tests that scaling itself lowered a state by up to 0.14 eV (2% of an ionisation energy), and which states had it isn't recorded. The shift can also miss much of a degenerate level's lowering, which matters most in small radicals of heavy metals. Adiabatic values and thresholds are for 0 K, with the same unscaled zero-point energies. Vertical ones have none. An affinity is positive where the anion lies below the neutral.", "neutrals_whose_search_was_refined_in_PBE0-D3(BJ)_in_dft": ["MnCl"]}, "checks_against_measurements": ["On 24 measured vertical ionisation energies of transition metals' compounds (d⁰ and d¹⁰ halides and oxides, metallocenes and two carbonyls), ωB97M-V is off by a mean of 0.22 eV (2.3%), which passes the limit of 5% that was set beforehand, as do its trends. It had no case like this one, so this counts as unchecked.", "On 23 measured adiabatic ionisation energies of transition metals' compounds (small oxides, carbonyls, Cp compounds and three monofluorides), ωB97M-V is off by a mean of 0.22 eV (2.9%), which passes the limit of 5% that was set beforehand, as do its trends. It had no case like this one, so this counts as unchecked.", "On 36 measured adiabatic electron affinities of transition metals' compounds (mostly oxides and carbonyls, with only two halides), ωB97M-V is off by a mean of 0.20 eV (9.8%), which passes the limit of 12% that was set beforehand, as do its trends. It had no case like this one, so this counts as unchecked.", "On 14 measured vertical detachment energies (two thirds of them of metal halides' closed-shell anions), ωB97M-V is off by a mean of 0.13 eV (2.7%), but that is too few to judge. It gave no value for 1 more. Its mean signed error is -2.0%, and its largest is 0.22 eV. Its differences between related molecules are 17% off, and 5 of the 5 that are clearly not zero have the right sign. The other methods' mean errors are PBE0-D3(BJ) 11.1% on 14, r²SCAN-D4 15.0% on 14, B2GP-PLYP-D3(BJ) 5.4% on 14, CCSD(T) 1.2% on 14.", "On 16 measured thresholds of dissociative ionisation (of halomethanes, three hydrides and three carbonyls), ωB97M-V is off by a mean of 0.25 eV (2.1%), which passes the limit of 3% that was set beforehand, as do its trends. It had no case like this one, so this counts as unchecked.", "Vertical affinities and the other thresholds have no check of their own."], "check_of_the_search": "120 of these molecules, of up to 25 atoms, were drawn at random and calculated again from other starts, with twice the search. Of 63 main-group ones, 59 kept their ionisation energies and adiabatic affinity within 0.05 eV (about 0.5% of an ionisation energy), and in 1 a value changed by over 0.2 eV or only one search found the ion. Of 57 with a transition metal, 54 kept their ionisation energies and adiabatic affinity within 0.05 eV (about 0.5% of an ionisation energy), and in none a value changed by over 0.2 eV or only one search found the ion.", "check_in_a_second_code": "Psi4 1.11 repeated ωB97M-V's single points for 56 small molecules drawn at random, from its own first guess and with no search for the electronic state. Of 99 adiabatic ionisation energies and affinities, 88 agree within 0.02 eV (about 0.2% of an ionisation energy, or 1% of an affinity), and 9 differ by over 0.1 eV. In 8 of those Psi4's total energies are the higher, as they would be if it stopped in a higher state. The median difference is 0.3 meV. ", "ionisation": {"vertical_ionisation_energy": {"eV": {"ωB97M-V": 7.9, "PBE0-D3(BJ)": 8.01, "r²SCAN-D4": 8.1, "B2GP-PLYP-D3(BJ)": 7.96, "CCSD(T)": 8.03}, "agreement": "They agree on its sign, and span 0.20 eV (3% of ωB97M-V's).", "of_which_eV": {"spin–orbit": 0.0}}, "adiabatic_ionisation_energy": {"eV": {"ωB97M-V": 7.76, "PBE0-D3(BJ)": 7.86, "r²SCAN-D4": 7.93, "B2GP-PLYP-D3(BJ)": 7.85, "CCSD(T)": 7.89}, "agreement": "They agree on its sign, and span 0.17 eV (2% of ωB97M-V's).", "of_which_eV": {"zero-point": 0.01, "spin–orbit": 0.0}}, "the_ion's_relaxation_from_the_neutral's_structure_in_ωB97M-V_eV": -0.15, "the_orbital_that_is_emptied_in_ωB97M-V": {"percent_on": {"Mn 4s": 71, "Cl 3p": 14, "beyond the free atoms' filled and partly filled shells": 12}, "rms_radius_Å": 1.9, "without_that_electron_it_is_a": "sextet"}}, "attachment": {"vertical_electron_affinity": {"eV": {"ωB97M-V": 1.47, "PBE0-D3(BJ)": 1.15, "r²SCAN-D4": 1.08, "B2GP-PLYP-D3(BJ)": 1.27, "CCSD(T)": 1.35}, "agreement": "They agree on its sign, and span 0.39 eV (27% of ωB97M-V's).", "of_which_eV": {"spin–orbit": 0.0}}, "adiabatic_electron_affinity": {"eV": {"ωB97M-V": 1.54, "PBE0-D3(BJ)": 1.21, "r²SCAN-D4": 1.11, "B2GP-PLYP-D3(BJ)": 1.36, "CCSD(T)": 1.41}, "agreement": "They agree on its sign, and span 0.43 eV (28% of ωB97M-V's).", "of_which_eV": {"zero-point": 0.01, "spin–orbit": 0.0}}, "anion's_vertical_detachment_energy": {"eV": {"ωB97M-V": 1.63, "PBE0-D3(BJ)": 1.3, "r²SCAN-D4": 1.22, "B2GP-PLYP-D3(BJ)": 1.44, "CCSD(T)": 1.52}, "agreement": "They agree on its sign, and span 0.41 eV (25% of ωB97M-V's).", "of_which_eV": {"spin–orbit": 0.0}}, "the_ion's_relaxation_from_the_neutral's_structure_in_ωB97M-V_eV": -0.06, "the_extra_electron's_orbital_in_the_relaxed_anion_in_ωB97M-V": {"percent_on": {"Mn 4s": 80, "Mn 3d": 7, "beyond the free atoms' filled and partly filled shells": 8}, "rms_radius_Å": 2.2, "without_that_electron_it_is_a": "septet"}}, "breaking": {"a_threshold_is": "The least energy that an electron has to bring, for two parts at rest in their lowest forms. An ion can appear later than that, since no barrier or rate of breaking is calculated, and attachment happens only at the molecule's resonances, which aren't calculated either. A negative threshold means that the step gives out energy. To break a bond into neutrals or an ion pair, an electron usually has to excite the molecule first, which can take several eV more than the energy given. Only the breaks that are listed were calculated, and another, such as one within a ligand or the loss of H2 or HX, may need less.", "breaks": [{"parts": [{"species": "Mn", "name": "manganese atom", "spins": {"Mn": "sextet", "Mn⁺": "septet"}, "in_ωB97M-V_eV": {"adiabatic ionisation energy": 7.56}, "notes": ["The lowest form found of Mn⁻ doesn't hold its electron in ωB97M-V."]}, {"species": "Cl", "name": "chlorine atom", "spins": {"Cl": "doublet", "Cl⁺": "triplet", "Cl⁻": "singlet"}, "in_ωB97M-V_eV": {"adiabatic ionisation energy": 12.99, "adiabatic electron affinity": 3.59}}], "thresholds": [{"bond dissociation energy at 0 K": "MnCl → Mn + Cl", "eV": {"ωB97M-V": 3.33, "PBE0-D3(BJ)": 3.75, "r²SCAN-D4": 4.09, "B2GP-PLYP-D3(BJ)": 3.41, "CCSD(T)": 3.46}, "agreement": "They agree on its sign, and span 0.76 eV (23% of ωB97M-V's).", "of_which_eV": {"zero-point": -0.02, "spin–orbit": -0.04}}, {"dissociative ionisation": "e⁻ + MnCl → Mn⁺ + Cl + 2 e⁻", "eV": {"ωB97M-V": 10.89, "PBE0-D3(BJ)": 10.87, "r²SCAN-D4": 11.05, "B2GP-PLYP-D3(BJ)": 10.77, "CCSD(T)": 10.87}, "agreement": "They agree on its sign, and span 0.28 eV (3% of ωB97M-V's).", "of_which_eV": {"zero-point": -0.02, "spin–orbit": -0.04}, "dissociation_energy_of_MnCl⁺_into_these_in_ωB97M-V_eV": 3.13}, {"dissociative ionisation": "e⁻ + MnCl → Mn + Cl⁺ + 2 e⁻", "eV": {"ωB97M-V": 16.32, "PBE0-D3(BJ)": 16.72, "r²SCAN-D4": 17.12, "B2GP-PLYP-D3(BJ)": 16.29, "CCSD(T)": 16.37}, "agreement": "They agree on its sign, and span 0.83 eV (5% of ωB97M-V's).", "of_which_eV": {"zero-point": -0.02, "spin–orbit": -0.01}, "dissociation_energy_of_MnCl⁺_into_these_in_ωB97M-V_eV": 8.56}, {"dissociative attachment": "e⁻ + MnCl → Mn + Cl⁻", "eV": {"ωB97M-V": -0.26, "PBE0-D3(BJ)": 0.23, "r²SCAN-D4": 0.52, "B2GP-PLYP-D3(BJ)": -0.1, "CCSD(T)": -0.06}, "agreement": "They disagree on its sign, and span 0.78 eV (300% of ωB97M-V's).", "of_which_eV": {"zero-point": -0.02, "spin–orbit": 0.0}, "dissociation_energy_of_MnCl⁻_into_these_in_ωB97M-V_eV": 1.29}, {"ion pair": "e⁻ + MnCl → Mn⁺ + Cl⁻ + e⁻", "eV": {"ωB97M-V": 7.31, "PBE0-D3(BJ)": 7.35, "r²SCAN-D4": 7.48, "B2GP-PLYP-D3(BJ)": 7.26, "CCSD(T)": 7.34}, "agreement": "They agree on its sign, and span 0.22 eV (3% of ωB97M-V's).", "of_which_eV": {"zero-point": -0.02, "spin–orbit": 0.0}}]}], "notes": ["In ωB97M-V the lowest dissociative ionisation here is e⁻ + MnCl → Mn⁺ + Cl + 2 e⁻, at 10.89 eV. It's the lowest in the other methods too."]}, "structures": [{"species": "MnCl", "spin": "septet", "⟨S²⟩_in_ωB97M-V": 12.0, "spins_relaxed": ["quintet", "septet"], "electronic_energies_of_other_low_spins_over_this_one_eV": {"quintet": {"ωB97M-V": 0.21, "PBE0-D3(BJ)": 0.66, "r²SCAN-D4": 0.81, "B2GP-PLYP-D3(BJ)": 0.51, "note": "This is a mixture of spins (⟨S²⟩ is 6.76 in ωB97M-V), so the pure quintet's gap may differ much."}}, "in_ωB97X-D3(BJ)": {"parts": [{"part": "Mn", "count": 1, "Hirshfeld_charge_e": 0.34, "Hirshfeld_spin": 5.82}, {"part": "Cl", "count": 1, "distances_Å": {"Mn–Cl": 2.239}, "Hirshfeld_charge_e": -0.34, "Hirshfeld_spin": 0.18}], "zero_point_energy_eV": 0.024, "harmonic_wavenumbers_cm⁻¹": "380", "atoms_Å": "Mn 0.000 0.000 0.000; Cl -0.020 0.656 2.141"}}, {"species": "MnCl⁺", "spin": "sextet", "⟨S²⟩_in_ωB97M-V": 8.76, "spins_relaxed": ["doublet", "quartet", "sextet", "octet"], "starts_relaxed": {"by DFT": 7}, "in_ωB97X-D3(BJ)": {"parts": [{"part": "Mn", "count": 1, "Hirshfeld_charge_e": 1.07, "Hirshfeld_spin": 4.79}, {"part": "Cl", "count": 1, "distances_Å": {"Mn–Cl": 2.098}, "Hirshfeld_charge_e": -0.07, "Hirshfeld_spin": 0.21}], "zero_point_energy_eV": 0.03, "harmonic_wavenumbers_cm⁻¹": "488", "atoms_Å": "Mn 0.000 0.000 0.000; Cl -0.046 0.648 1.995"}}, {"species": "MnCl⁻", "spin": "sextet", "⟨S²⟩_in_ωB97M-V": 8.77, "spins_relaxed": ["doublet", "quartet", "sextet", "octet"], "starts_relaxed": {"by DFT": 7}, "in_ωB97X-D3(BJ)": {"parts": [{"part": "Mn", "count": 1, "Hirshfeld_charge_e": -0.49, "Hirshfeld_spin": 4.92}, {"part": "Cl", "count": 1, "distances_Å": {"Mn–Cl": 2.385}, "Hirshfeld_charge_e": -0.51, "Hirshfeld_spin": 0.08}], "zero_point_energy_eV": 0.014, "harmonic_wavenumbers_cm⁻¹": "223", "atoms_Å": "Mn 0.000 0.000 0.000; Cl -0.052 0.736 2.268"}}], "run_times": ["ωB97X-D3(BJ) relaxations of a neutral species, with its vibrations, and its single points in four functionals and with spin–orbit coupling, and its ions at that structure, its Hartree–Fock orbitals and its dipole in small fields, in PySCF, 3 runs (1 to 2 atoms): 20 to 219 s each on 4 vCPUs (AMD EPYC).", "CCSD(T) in a quadruple-zeta basis, in PySCF, 3 runs (2 atoms): 37 to 208 s each on 8 vCPUs (AMD EPYC).", "ωB97X-D3(BJ) relaxations of a cation, with its vibrations, and its single points in four functionals and with spin–orbit coupling, in PySCF, 3 runs (1 to 2 atoms): 14 to 103 s each on 4 vCPUs (AMD EPYC).", "ωB97X-D3(BJ) relaxations of an anion, with its vibrations, and its single points in four functionals and with spin–orbit coupling, in PySCF, 2 runs (1 to 2 atoms): 13 to 151 s each on 4 vCPUs (AMD EPYC).", "CCSD(T) in a quadruple-zeta basis, in PySCF, 5 runs (1 atoms): 6 to 21 s each on 4 vCPUs (AMD EPYC).", "ωB97X-D3(BJ) relaxations of an anion, in PySCF (1 atoms): 44 s on 4 vCPUs (AMD EPYC)."]}